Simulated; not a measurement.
{"formula": "Mg8PtIn5", "space_group": "I-4m2", "property": "orbital make-up of the electronic states", "method": {"name": "r²SCAN, with Löwdin's projections of the states", "program": "our DFT code", "known_error": "In our tests on 61 crystals, our DFT code and VASP agreed within 0.05 eV on a centre and 1 point on a share nine times in ten, but another choice of orbitals often changes a share by 10 to 60% of itself, and typically moves a centre by 0.1 eV, or by 0.3 for an early metal's d and 0.7 for a metal's p."}, "notes": ["Our DFT code projects the states on free atoms' orbitals, made orthogonal by Löwdin's method, and our own script averages over energy, so counts and shares are approximate.", "A shell's centre is the mean energy of the middle 80% of its filled states, over all its element's atoms, and its marks are the means around their 10% and 90% points. Its count includes its share of the bonds, so a formally empty shell has one too.", "Energies are from the Fermi level, and states are counted down to −12 eV, or −17 for In 5s and In 5p. A shell may have gaps between its marks, so its centre is a mean and needn't be a level. Weight in a distant band can pull a mark far out, and the centre too.", "Densities of states are of both spins, and are converged to about 5%, except beside narrow peaks and in dips. Those at the Fermi level are averaged over about 0.1 eV, so beside a steep edge they take in its tail.", "The rest of the states lies in shells that aren't named, such as most elements' outer s, or in no orbital, as between the atoms. Most metals' empty p shells aren't projected on, so their neighbours' counts and shares take in part of that weight.", "These states are calculated without spin–orbit coupling, which would split In 5p and Pt 5d."], "values": {"filled_shells": {"Pt 5d": {"electrons_per_atom": 9.4, "centre_eV": -3.63, "lower_mark_eV": -4.3, "upper_mark_eV": -2.6}, "In 5s": {"electrons_per_atom": 1.5, "centre_eV": -5.59, "lower_mark_eV": -8.3, "upper_mark_eV": -1.6}, "In 5p": {"electrons_per_atom": 2.9, "centre_eV": -2.83, "lower_mark_eV": -6.3, "upper_mark_eV": -0.6}}, "states_at_the_fermi_level_per_eV_per_atom": 0.33, "mean_states_per_eV_per_atom_in_ranges_from_the_fermi_level": {"−1.5 to 0 eV": 0.34, "−0.3 to 0 eV": 0.35, "0 to 0.3 eV": 0.31, "0 to 1.5 eV": 0.37}, "shares_at_the_fermi_level_percent": {"In 5p": 51, "In 5s": 12, "Pt 5d": 3, "the rest": 33}, "states_at_the_fermi_level_per_eV_per_atom_of_its_element": {"Pt 5d": 0.15, "In 5s": 0.11, "In 5p": 0.47}}, "structure": {"cell": {"a": 9.195, "c": 7.422}, "sites": [["Mg", "8g", 0.2072, 0.2072, 0], ["Mg", "8i", 0.1694, 0, 0.6846], ["Pt", "2a", 0, 0, 0], ["In", "2c", 0, 0.5, 0.25], ["In", "8i", 0.2826, 0, 0.3144]], "relaxed_in": "r²SCAN", "starting_structure": "a calculated one from the Alexandria database"}, "ground_state": {"method": "r²SCAN", "program": "our DFT code", "energy_above_hull_meV_per_atom": 64, "magnetic_order": "none"}, "notes_on_the_results": {"notes": ["Within 1.5 eV of the Fermi level the density of states, per eV and atom and averaged over about 0.1 eV, is highest (0.49) at the upper end of that range. Within 1.5 eV of the Fermi level it is lowest (0.25) at −0.30 eV."]}, "run_times": {"this_property": ["Our DFT code, r²SCAN single point with density of states (14 atoms, 6×6×6 k-mesh, 12×12×12 k-mesh for the density of states): 44 s on 16 vCPUs (AMD EPYC)."]}}